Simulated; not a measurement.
{"formula": "Ba2SrO3", "space_group": "Fddd", "property": "Seebeck coefficient against doping and temperature", "of": {"carriers": "electrons"}, "method": {"name": "Boltzmann equation at a constant relaxation time, on r²SCAN's bands with spin–orbit coupling", "program": "The DFT code and BoltzTraP2 26.3.1", "known_error": "In our only tests with gaps over 1 eV in r²SCAN, on three oxides and TiCoSb, whose gaps reach 2.2 eV, it fell short of all 14 measured coefficients, typically by a third. Our checks add no k-points between the lines that a note describes, so a value can occasionally be off by several times what they show, above all where many bands cross near an edge, as in a supercell."}, "notes": ["Each mass is that of one parabolic band with as many electrons and the same conductivity or Seebeck coefficient.", "The values without an axis are for grains of all orientations side by side.", "While one sign of carrier conducts, the coefficient depends on how the relaxation time changes with energy, and not on its length. The second set of values has scattering in proportion to the density of states, which in doped crystals missed measurements by more, nearly always falling short, and sometimes had the wrong sign.", "The highest power factor is sought among the dopings of 10¹⁷ to 10²¹ per cm³ that give the coefficient the carriers' own sign, and leave the Fermi level within 0.5 eV of the gap.", "Doping only moves the Fermi level in the static crystal's bands, which is crude at 10²¹ per cm³. Phonon drag and polarons are left out, and whether the crystal can be so doped or so heated isn't calculated.", "The remaining notes are on the crystal's structure and ground state.", "The gap in r²SCAN is typically 20 to 30% too narrow, by our tests."], "structure": {"origin_choice": 2, "cell": {"a": 7.67, "b": 10.831, "c": 22.971}, "sites": [["Ba", "16g", 0.125, 0.125, 0.0405], ["Ba", "16g", 0.125, 0.125, 0.3771], ["Sr", "16g", 0.125, 0.125, 0.5422], ["O", "16e", 0.3887, 0.125, 0.125], ["O", "32h", 0.1187, 0.3687, 0.7116]], "relaxed_in": "r²SCAN", "starting_structure": "a calculated one from the Alexandria database"}, "values": {"net_doping_per_cm3": [1e+18, 1e+19, 1e+20, 1e+21], "seebeck_coefficient_microvolt_per_K": {"300 K": [-519, -323, -142, -33], "600 K": [-608, -410, -218, -64], "900 K": [-657, -459, -264, -93]}, "seebeck_coefficient_with_scattering_by_density_of_states_microvolt_per_K": {"300 K": [-475, -280, -108, -21], "600 K": [-563, -365, -177, -43], "900 K": [-613, -415, -222, -66]}, "seebeck_coefficient_by_axis_microvolt_per_K": {"a": {"300 K": [-520, -323, -143, -38], "600 K": [-610, -412, -221, -72], "900 K": [-663, -465, -270, -102]}, "b": {"300 K": [-518, -322, -142, -32], "600 K": [-608, -410, -218, -59], "900 K": [-656, -458, -262, -86]}, "c": {"300 K": [-519, -322, -142, -27], "600 K": [-605, -407, -214, -58], "900 K": [-652, -454, -258, -89]}}, "conductivity_over_relaxation_time_1e18_per_ohm_m_s": {"300 K": [0.054, 0.54, 5.3, 49], "600 K": [0.053, 0.53, 5.2, 47], "900 K": [0.051, 0.51, 5.1, 46]}, "conductivity_over_relaxation_time_by_axis_1e18_per_ohm_m_s": {"a": {"300 K": [0.054, 0.54, 5.4, 52], "600 K": [0.053, 0.53, 5.3, 51], "900 K": [0.053, 0.53, 5.2, 51]}, "b": {"300 K": [0.054, 0.54, 5.3, 50], "600 K": [0.053, 0.53, 5.2, 48], "900 K": [0.051, 0.51, 5.1, 45]}, "c": {"300 K": [0.053, 0.53, 5.3, 44], "600 K": [0.052, 0.52, 5.1, 43], "900 K": [0.049, 0.49, 4.8, 41]}}, "fermi_level_above_the_conduction_band_bottom_eV": {"300 K": [-0.09, -0.03, 0.05, 0.29], "600 K": [-0.24, -0.12, 0.02, 0.28], "900 K": [-0.4, -0.22, -0.03, 0.27]}, "conductivity_mass_in_electron_masses": {"300 K": [0.52, 0.53, 0.53, 0.58], "600 K": [0.54, 0.54, 0.54, 0.6], "900 K": [0.55, 0.55, 0.56, 0.62]}, "seebeck_mass_in_electron_masses": {"300 K": [1.2, 1.2, 1.2, 1.1], "600 K": [1.2, 1.2, 1.2, 1.1], "900 K": [1.2, 1.2, 1.2, 1.1]}, "highest_power_factor_over_relaxation_time_1e10_W_per_m_K2_s": {"300 K": 11, "600 K": 29, "900 K": 47}, "doping_at_that_power_factor_per_cm3": {"300 K": 1e+20, "600 K": 3e+20, "900 K": 4e+20}, "seebeck_coefficient_at_that_power_factor_microvolt_per_K": {"300 K": -132, "600 K": -143, "900 K": -155}, "gap_of_these_bands_eV": 2.67}, "ground_state": {"method": "r²SCAN", "program": "dft", "energy_above_hull_meV_per_atom": 19, "magnetic_order": "none"}, "notes_on_the_results": {"notes": ["The bands have a gap of 2.67 eV, against a gap of 2.70 eV without spin–orbit coupling.", "Within 0.3 eV of their bottom, the conduction bands have minima at the zone-boundary point k = (0, 1, 0) (one valley, shared by 2 bands) and at Γ (one valley). Here k is in the reciprocal axes of the conventional cell. Valleys with a barrier of under 15 meV between them count as one. Where two bands cross, the interpolation can make the crossing look like a valley.", "The sums count the calculated bands' states within 1.2 eV of the band edges, with BoltzTraP2's limit on the Fermi function's argument (fd._FD_XMAX) set to 60. For the second set, our script finds the mean squared velocity at each energy in bins of 0.005 meV, on up to eight randomly shifted k-meshes.", "BoltzTraP2 interpolated the bands from 1,022 k-points that symmetry leaves distinct, and misses further points near the edges by about 1 meV. The crystal's lattice planes lie up to 11.5 Å apart, so each k-point near a band edge was put on a line of 16 across the zone, at right angles to those planes. As a check, the sums were repeated with lines of half as many, and with a Fourier series that is smoother from one line to the next, each time with other random shifts. That changes the given tables of Seebeck coefficients and conductivities by 2% or less, with a coefficient's size taken as at least 86 μV/K and at most 500."]}, "run_times": {"this_property": ["r²SCAN+SOC single point with band energies, 4 runs (24 atoms, 25 k-points): from 48 s (bands at 26 k-points) to 3.3 min (bands at 123 k-points) on 16 vCPUs (Intel Xeon), summing to 8.7 min.", "r²SCAN+SOC single point with band energies, 4 runs (24 atoms, 25 k-points): from 4.3 min (bands at 165 k-points) to 7.3 min (bands at 164 k-points) on 16 vCPUs (Intel Xeon), summing to 23 min.", "BoltzTraP2, band interpolation and Boltzmann transport, 3 runs (24 atoms, 34 bands): from 32 s to 35 s (both of those: 1,022 irreducible k-points) on 4 vCPUs (AMD EPYC), summing to 1.7 min.", "BoltzTraP2, band interpolation and search for valleys (24 atoms, 34 bands, 371 irreducible k-points): 3 s on 4 vCPUs (Intel Xeon).", "Together these used 8.5 vCPU-hours."]}}